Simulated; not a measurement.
{"formula": "K5NbO5", "space_group": "C2/c", "property": "spin–orbit splittings at the band edges", "method": {"name": "r²SCAN with spin–orbit coupling", "program": "dft", "known_error": "In our tests on 11 semiconductors with no atom heavier than tellurium, r²SCAN's split-off energies were typically 5% under the measured ones (in Carrier and Wei, arXiv:cond-mat/0403409), while its gaps are usually too narrow, and its spin splittings have had only one test against measurement (Sakano et al., arXiv:1205.3005)."}, "notes": ["The bands, and so the gap, were made self-consistent with spin–orbit coupling, with no atom moved.", "The crystal has an inversion, which with time reversal keeps every level twofold, so no band's spins are split.", "Coordinates of k are in the reciprocal axes of the conventional cell.", "The remaining notes are on the crystal's structure and ground state.", "In a wide-gap oxide of Ti, V, Nb, Ta, Mo or W, the gap in r²SCAN is typically 0 to 15% below the measured edge of absorption, by our tests."], "structure": {"cell": {"a": 6.88, "b": 11.464, "c": 10.866, "beta": 108.07}, "sites": [["K", "4e", 0, 0.0647, 0.25], ["K", "8f", 0.1074, 0.1383, 0.5436], ["K", "8f", 0.1273, 0.4044, 0.0947], ["Nb", "4e", 0, 0.6518, 0.25], ["O", "4e", 0, 0.8193, 0.25], ["O", "8f", 0.154, 0.351, 0.6201], ["O", "8f", 0.218, 0.433, 0.8713]], "relaxed_in": "r²SCAN", "starting_structure": "a guess, made by putting other elements into another crystal's structure, and relaxing or resizing it with learned potentials"}, "values": {"r²SCAN_gap_without_the_coupling_eV": 3.23, "r²SCAN_gap_with_the_coupling_eV": 3.23, "valence_top_at": "near k = (0.56, 0, −0.56)", "conduction_bottom_at": "Γ", "valence_spin_splitting_meV": 0, "valence_spin_splitting_coefficient_α_eV_Å": 0, "conduction_spin_splitting_meV": 0, "conduction_spin_splitting_coefficient_α_eV_Å": 0}, "ground_state": {"method": "r²SCAN", "program": "dft", "energy_above_hull_meV_per_atom": 0, "magnetic_order": "none"}, "notes_on_the_results": {"notes": ["Without the coupling, neither edge is a threefold level that lies clear of the other bands, so no split-off energy is given."]}, "run_times": {"this_property": ["r²SCAN+SOC single point with band energies (22 atoms, 24 k-points, with a search for the band edges over many further k-points): 35 s on 16 vCPUs (Intel Xeon)."]}}